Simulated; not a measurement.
{"formula": "NiFe2(PO4)2", "space_group": "P2_1", "property": "magnetic ground state among collinear orders", "method": {"name": "r²SCAN+U (U = 2.4 eV on Ni and 2.5 eV on Fe)", "program": "dft", "known_error": "On oxides and halides with a U in our tests, it told rightly whether a magnet has a net moment or is an antiferromagnet in 158 of 184, missed measured ordered moments by 0.3 μB on average, and gave an order to 10 of 11 that really have none. Its competing phases and elements may have used any of our builds. Put on one zero, their energies agreed within 0.13 meV per atom in nine of ten, but about one magnetic run in fifty ended in another state."}, "notes": ["The moments are spins alone, and a site's is that within a sphere whose radius is about 0.4 of its atom's shortest bond.", "A label such as Fe1 counts that element's sites, in the structure's order.", "In our tests on oxides, the gap in r²SCAN with a U missed measured ones by 0.5 eV on average, and was about as often too wide as too narrow."], "caution": "Some of these results are doubtful; see the notes after them.", "values": {"magnetic_order": "antiferromagnetic", "kind_of_order_is_decided_in_this_method": true, "net_moment_μB_per_formula_unit": 0.0, "site_moments_μB": {"Ni": [1.72, -1.72], "Fe1": [3.44, -3.44], "Fe2": [3.49, -3.49], "O4": [0.05, -0.05], "O6": [0.05, -0.05]}, "list_of_orders": [{"order": "the ground state's order (spins opposed in all of the Fe2–Ni pairs at 3.21 Å, none of the Fe1–Fe2 pairs at 3.36 Å, all at 3.60 Å, all of the Ni–Ni pairs at 3.77 Å and all at 3.95 Å)", "energy_meV_per_magnetic_atom": -8.0}, {"order": "spins opposed in half of the Fe2–Ni pairs at 3.21 Å, half of the Fe1–Fe2 pairs at 3.36 Å, half at 3.60 Å, all of the Ni–Ni pairs at 3.77 Å and all at 3.95 Å", "energy_meV_per_magnetic_atom": -7.2}, {"order": "spins opposed in none of the Fe2–Ni pairs at 3.21 Å, none of the Fe1–Fe2 pairs at 3.36 Å, all at 3.60 Å, all of the Ni–Ni pairs at 3.77 Å and all at 3.95 Å", "energy_meV_per_magnetic_atom": -6.4}, {"order": "Fe opposed to Ni (spins opposed in all of the Fe2–Ni pairs at 3.21 Å, none of the Fe1–Fe2 pairs at 3.36 Å, none at 3.60 Å, none of the Ni–Ni pairs at 3.77 Å and none at 3.95 Å)", "energy_meV_per_magnetic_atom": -1.3}, {"order": "parallel spins", "energy_meV_per_magnetic_atom": 0}]}, "structure": {"cell": {"a": 5.957, "b": 4.794, "c": 10.302, "beta": 91.1}, "sites": [["Ni", "2a", 0.2413, 0, 0.0258], ["Fe", "2a", 0.2364, 0.5227, 0.5301], ["Fe", "2a", 0.4958, 0.0068, 0.7542], ["P", "2a", 0.2495, 0.437, 0.8534], ["P", "2a", 0.2611, 0.074, 0.3445], ["O", "2a", 0.0536, 0.3186, 0.9308], ["O", "2a", 0.0676, 0.1867, 0.4259], ["O", "2a", 0.2504, 0.3258, 0.7134], ["O", "2a", 0.257, 0.1873, 0.2047], ["O", "2a", 0.2669, 0.7562, 0.8574], ["O", "2a", 0.2781, 0.7557, 0.3491], ["O", "2a", 0.4603, 0.2881, 0.9194], ["O", "2a", 0.4719, 0.2206, 0.4095]], "relaxed_in": "r²SCAN+U (U = 2.4 eV on Ni and 2.5 eV on Fe)", "starting_structure": "a calculated one from the Materials Project"}, "ground_state": {"method": "r²SCAN+U", "program": "dft", "energy_above_hull_meV_per_atom": 15}, "notes_on_the_results": {"notes": ["By their coarse meshes of k-points, the list's energies can be several meV off.", "The crystal lies 15 meV per atom above another structure of this formula, one from the Materials Project in space group P2_1/c.", "Spins are opposed in all of the Fe2–Ni pairs at 3.21 Å and in none of the Fe1–Fe2 pairs at 3.36 Å.", "This is the lowest state found from 43 collinear starts. The list's distances and energies, per Ni or Fe atom, are from rougher runs with fewer k-points, on the structure relaxed from parallel spins. With the full k-points, and relaxed only where that promised a gain, this state lies 8.0 meV per Ni or Fe atom below parallel spins. Relaxing this order promised next to no gain, so its structure is the one to which the parallel start relaxed. The list leaves out further states, from −6.3 up.", "The electrons with a U may settle in several states, and this is the lowest that a search found in this cell."]}}